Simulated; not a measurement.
{"material": "amorphous SiO₂/largely crystalline HfO₂ with an oxide layer of 50% Tm and 50% Y", "family": "dipole layers between amorphous silica and largely crystalline hafnia", "design": {"dopant": "Y", "codopant": "Tm", "share": 50}, "added_cations_1e14_per_cm2": {"Tm": 3.63, "Y": 3.63}, "method": "Learned potentials made this structure. NEP89 quenched the two films, and PET-MAD relaxed them, and then, with every mass set to 25 u, melted the middle of the stack at 5000 K, held it at 3200 K for 4.5 ps, cooled it to 1400 K in 9 ps and then to 100 K, and relaxed it. r²SCAN in our DFT code at 500 eV (PAW, Γ point, dipole correction) then relaxed it for up to 12 steps, towards 0.12 eV/Å. Atoms tagged 0 stayed where the potentials put them, and those tagged 2 moved as one body. The undoped stacks' and crystalline oxides' values were calculated beforehand in our DFT code, with the same PAW files. A threshold shift is the vacuum step of a blank, which is the same stack with a layer of HfO₂, less this stack's. The learned potential is poor for open 4f shells, so it melted Lu in place of Tm, and only the DFT relaxation tells the two apart. There Tm is trivalent, with its 4f electrons held in the core, so their levels are left out of the gap.", "check_against_measurements": "This method missed its check: for six elements, differences between mean shifts were 0.32 V off, where 0.25 was allowed and predicting no change gives 0.44. That supports a large change's direction, and not its size. The other quantities are unchecked. No measured shift was compared for Tm. Measured with Y alone, in other stacks: −0.14 V for 0.1 nm of its oxide, and −0.22 V for 0.7 nm (Zheng et al., IEEE Transactions on Electron Devices, 2022).", "limits": "There is no silicon channel, gate metal or fixed charge, and the layer was put at the interface by hand. The potentials have no explicit long-range electrostatics. PET-MAD's energies favour large dipoles more than r²SCAN's do, so it probably exaggerates differences between layers. The slab's free faces can set its gap. The melt's height is fixed by an assumed volume for each oxide, which the added thickness mostly repeats.", "note": "This is one small glass. Its step scatters from glass to glass by 0.6 to 1.2 V, depending on the layer, so only the mean of many is a prediction. A state's shares are as our DFT code divides it among the atoms, and another division would give other shares.", "caution": "Some of these results are doubtful; see the notes after them.", "zero_of_the_shifts": "The blank only adds HfO₂ to HfO₂, which should shift nothing, yet its vacuum step lies 0.26 ± 0.05 V from that of the stack with no layer, for an unknown cause. So the zero of these shifts is unsure by about that much, and those from the blank were mostly more negative than the measured ones.", "threshold_shift_of_all_cells_V": {"mean": -0.305, "standard_error": 0.077, "cells": 127, "mean_from_the_stack_with_no_layer": -0.043}, "r2SCAN": {"vacuum_step_hafnia_less_silica_eV": -0.241, "slab_gap_eV": 3.828, "highest_filled_state_shares": {"O": 0.95, "Si": 0.0, "Hf": 0.04, "Tm": 0.0, "Y": 0.0}, "lowest_empty_state_shares": {"O": 0.58, "Si": 0.4, "Hf": 0.0, "Tm": 0.01, "Y": 0.01}, "threshold_shift_V": -1.385, "largest_force_left_eV_per_angstrom": 0.164, "dopants": {"Tm": {"effective_coordination_number": 5.19, "oxygen_bond_angstrom": 2.178, "share_of_its_oxygens_on_Si": 0.39, "share_of_its_oxygens_on_Hf": 0.5}, "Y": {"effective_coordination_number": 5.48, "oxygen_bond_angstrom": 2.243, "share_of_its_oxygens_on_Si": 0.29, "share_of_its_oxygens_on_Hf": 0.76}}, "Si_O_Si_bridges": 41, "oxygens_on_one_Si": 14, "O_O_bonds": 0}, "structure_from_the_learned_potentials": {"cell_angstrom": [10.5, 10.5, 29.0], "elements": "O O O Si O Si Si Si O O O O O O Si O Si Si O O O O O O Si O Si O O Si Si Si O Si O O O Si Si O O O O O O O O Si O O O Si O Si O O O O O O Si O Si O Si O Si O Si O Si O O O O O O O Hf O O O O O O Hf Hf Hf O Hf O Hf O O Hf O O O O O O O O O O Hf O O Hf O O O O Hf O Hf Hf O O O O Hf O Hf O O Hf O O O Hf Hf O O Hf Hf Hf Hf O Hf Hf O O Hf O O Tm Tm O O Y Y O O O O Y Tm Y Tm O O O O", "tags": "10100011111111100111100011000101010111110011101110101110000000100111000011211211212212221111122212121121122211221111222221211221111121222221222111111111111111111111", "positions_angstrom": [[6.837, 8.441, 11.238], [4.009, 0.845, 5.63], [10.228, 2.849, 10.143], [4.506, 9.771, 5.745], [3.148, 3.468, 6.097], [2.521, 4.906, 6.694], [6.274, 3.811, 10.432], [9.017, 2.985, 9.101], [3.759, 9.326, 11.759], [9.35, 4.283, 12.15], [6.645, 4.5, 11.912], [1.08, 3.068, 12.381], [3.822, 3.226, 14.706], [7.826, 10.296, 14.38], [3.246, 0.373, 11.834], [4.399, 2.02, 7.99], [7.486, 9.611, 5.936], [4.433, 6.06, 9.054], [1.004, 5.098, 10.556], [9.877, 1.089, 13.205], [4.503, 0.976, 12.695], [7.993, 0.663, 5.795], [10.472, 0.589, 6.18], [8.596, 8.468, 5.522], [4.647, 1.342, 9.416], [8.938, 4.1, 16.461], [9.773, 7.464, 6.078], [3.448, 8.718, 5.034], [9.188, 4.302, 8.207], [0.864, 1.697, 13.274], [3.411, 1.947, 6.693], [1.119, 6.425, 16.6], [0.634, 7.739, 5.188], [0.199, 3.888, 11.317], [2.069, 1.305, 7.351], [1.614, 7.003, 12.162], [6.06, 0.569, 16.309], [8.649, 0.081, 13.0], [3.916, 6.374, 15.65], [7.65, 3.282, 9.861], [2.666, 6.396, 5.986], [0.243, 10.16, 8.575], [9.159, 8.486, 9.96], [5.498, 4.948, 9.574], [10.34, 6.437, 15.617], [9.349, 5.873, 6.005], [5.614, 10.405, 9.369], [1.756, 6.564, 10.652], [1.167, 7.729, 9.668], [8.902, 1.745, 8.073], [5.393, 2.42, 10.402], [9.834, 4.478, 6.719], [3.386, 6.51, 10.205], [8.108, 5.236, 12.501], [3.343, 0.925, 10.272], [1.863, 9.152, 6.874], [10.144, 7.732, 7.655], [6.03, 9.548, 5.164], [9.42, 3.087, 5.914], [0.948, 4.583, 6.868], [9.185, 1.55, 6.473], [3.348, 5.159, 8.051], [8.408, 8.166, 11.37], [7.209, 9.273, 7.499], [2.166, 7.961, 5.76], [1.821, 0.619, 12.482], [10.445, 8.567, 9.006], [8.507, 6.59, 11.742], [1.078, 0.036, 7.235], [4.611, 9.432, 7.343], [5.838, 8.989, 8.297], [5.655, 7.423, 8.686], [1.032, 5.393, 17.894], [2.269, 9.233, 14.658], [1.825, 4.336, 23.914], [4.954, 5.304, 16.279], [3.532, 2.935, 18.122], [4.264, 0.827, 23.964], [7.474, 9.65, 16.244], [8.468, 4.373, 20.037], [1.86, 2.589, 21.957], [3.651, 9.366, 18.474], [1.824, 0.836, 23.91], [7.077, 7.83, 23.915], [0.738, 0.853, 20.302], [5.702, 4.33, 22.441], [0.453, 4.333, 22.438], [8.37, 6.079, 23.538], [0.651, 4.362, 20.222], [7.296, 2.536, 19.87], [8.93, 0.3, 16.945], [1.985, 5.964, 19.784], [8.646, 7.981, 19.979], [4.267, 4.329, 23.965], [5.701, 0.828, 22.442], [9.514, 0.832, 23.966], [6.315, 5.875, 18.454], [1.862, 9.581, 21.956], [6.568, 9.48, 18.16], [9.517, 4.331, 23.964], [8.773, 2.519, 18.403], [1.349, 7.851, 20.19], [9.833, 2.584, 22.148], [0.808, 2.603, 18.176], [6.013, 7.843, 20.31], [8.368, 9.579, 23.54], [9.838, 9.584, 22.151], [4.585, 2.579, 22.151], [7.423, 9.506, 19.964], [8.908, 6.077, 18.098], [7.112, 6.081, 21.955], [9.836, 6.081, 22.145], [3.632, 6.238, 18.683], [4.792, 4.478, 18.722], [3.24, 4.326, 20.187], [9.792, 4.283, 18.483], [8.367, 2.581, 23.541], [4.586, 9.578, 22.148], [7.113, 9.575, 21.957], [7.076, 4.333, 23.911], [1.826, 7.83, 23.908], [2.172, 2.647, 19.803], [1.862, 6.078, 21.952], [8.495, 6.026, 16.058], [1.158, 10.224, 18.028], [4.587, 6.079, 22.148], [0.45, 0.834, 22.441], [6.176, 2.748, 18.133], [3.265, 0.977, 19.912], [5.896, 4.104, 20.354], [2.106, 9.761, 19.786], [10.082, 0.92, 18.529], [9.518, 7.829, 23.961], [8.608, 0.624, 19.898], [0.453, 7.83, 22.436], [5.705, 7.828, 22.441], [3.117, 6.078, 23.537], [3.116, 2.58, 23.539], [4.266, 7.828, 23.965], [7.649, 6.258, 19.869], [3.118, 9.577, 23.539], [7.11, 2.579, 21.958], [7.073, 0.83, 23.911], [2.524, 9.444, 16.555], [7.654, 0.746, 11.937], [2.383, 5.748, 15.777], [4.767, 0.916, 18.276], [2.995, 8.009, 13.209], [4.037, 7.89, 16.24], [3.391, 0.851, 16.415], [5.49, 4.497, 14.154], [2.315, 2.995, 16.213], [6.03, 0.868, 20.238], [6.479, 2.73, 14.702], [7.334, 7.673, 16.157], [9.139, 9.094, 12.488], [5.191, 7.724, 18.161], [4.798, 1.396, 14.764], [7.684, 2.302, 16.396], [5.97, 10.236, 11.524], [4.237, 6.458, 14.051], [1.427, 7.858, 17.152], [1.168, 1.966, 14.803], [7.728, 5.44, 14.068]]}, "structure_after_r2SCAN": {"cell_angstrom": [10.5, 10.5, 29.0], "elements": "O O O Si O Si Si Si O O O O O O Si O Si Si O O O O O O Si O Si O O Si Si Si O Si O O O Si Si O O O O O O O O Si O O O Si O Si O O O O O O Si O Si O Si O Si O Si O Si O O O O O O O Hf O O O O O O Hf Hf Hf O Hf O Hf O O Hf O O O O O O O O O O Hf O O Hf O O O O Hf O Hf Hf O O O O Hf O Hf O O Hf O O O Hf Hf O O Hf Hf Hf Hf O Hf Hf O O Hf O O Tm Tm O O Y Y O O O O Y Tm Y Tm O O O O", "tags": "10100011111111100111100011000101010111110011101110101110000000100111000011211211212212221111122212121121122211221111222221211221111121222221222111111111111111111111", "positions_angstrom": [[7.008, 8.298, 11.461], [4.009, 0.845, 5.63], [10.325, 2.816, 10.074], [4.506, 9.771, 5.745], [3.148, 3.468, 6.097], [2.521, 4.906, 6.694], [6.366, 3.862, 10.433], [9.067, 2.974, 9.1], [3.848, 9.272, 11.752], [9.515, 4.203, 12.127], [6.844, 4.607, 11.864], [1.263, 3.017, 12.27], [4.32, 3.273, 14.547], [7.828, 10.396, 14.135], [3.409, 0.33, 11.862], [4.399, 2.02, 7.99], [7.486, 9.611, 5.936], [4.451, 6.058, 9.053], [1.095, 5.061, 10.474], [10.044, 1.107, 13.211], [4.726, 0.906, 12.65], [7.993, 0.663, 5.795], [10.472, 0.589, 6.18], [8.596, 8.468, 5.522], [4.711, 1.369, 9.434], [9.526, 4.37, 16.299], [9.773, 7.464, 6.078], [3.448, 8.718, 5.034], [9.188, 4.302, 8.207], [1.05, 1.716, 13.262], [3.411, 1.947, 6.693], [1.661, 6.709, 16.459], [0.634, 7.739, 5.188], [0.337, 3.835, 11.248], [2.069, 1.305, 7.351], [1.662, 6.935, 12.149], [6.668, 0.894, 16.259], [8.837, 0.102, 12.846], [4.447, 6.682, 15.466], [7.72, 3.286, 9.874], [2.666, 6.396, 5.986], [0.243, 10.16, 8.575], [9.145, 8.565, 9.93], [5.539, 4.975, 9.582], [10.814, 6.85, 15.571], [9.349, 5.873, 6.005], [5.662, 10.383, 9.367], [1.776, 6.55, 10.626], [1.153, 7.721, 9.671], [8.902, 1.745, 8.073], [5.457, 2.484, 10.376], [9.834, 4.478, 6.719], [3.402, 6.533, 10.18], [8.372, 5.281, 12.438], [3.437, 0.927, 10.31], [1.863, 9.152, 6.874], [10.144, 7.732, 7.655], [6.03, 9.548, 5.164], [9.42, 3.087, 5.914], [0.948, 4.583, 6.868], [9.185, 1.55, 6.473], [3.348, 5.159, 8.051], [8.593, 8.134, 11.397], [7.209, 9.273, 7.499], [2.166, 7.961, 5.76], [2.004, 0.598, 12.543], [10.448, 8.576, 9.001], [8.872, 6.551, 11.59], [1.078, 0.036, 7.235], [4.611, 9.432, 7.343], [5.838, 8.989, 8.297], [5.655, 7.423, 8.686], [1.7, 5.505, 17.593], [2.473, 9.255, 14.656], [2.526, 4.57, 23.733], [5.317, 5.518, 16.169], [4.159, 3.094, 17.948], [4.965, 1.061, 23.783], [7.988, 9.898, 16.118], [9.125, 4.587, 19.858], [2.561, 2.824, 21.777], [4.258, 9.567, 18.349], [2.525, 1.07, 23.73], [7.778, 8.065, 23.734], [1.356, 1.08, 20.108], [6.403, 4.564, 22.26], [1.154, 4.567, 22.258], [9.071, 6.313, 23.358], [1.31, 4.602, 20.012], [7.94, 2.791, 19.689], [9.503, 0.51, 16.701], [2.611, 6.224, 19.566], [9.265, 8.211, 19.732], [4.968, 4.563, 23.784], [6.402, 1.062, 22.261], [10.216, 1.066, 23.786], [6.983, 6.062, 18.188], [2.563, 9.815, 21.776], [7.107, 9.766, 18.014], [10.218, 4.565, 23.784], [9.403, 2.733, 18.21], [1.935, 8.077, 20.082], [10.534, 2.818, 21.968], [1.424, 2.782, 17.999], [6.677, 8.038, 20.11], [9.069, 9.813, 23.359], [10.539, 9.818, 21.97], [5.286, 2.813, 21.97], [8.048, 9.721, 19.788], [9.592, 6.306, 17.973], [7.813, 6.316, 21.775], [10.537, 6.316, 21.964], [4.293, 6.5, 18.556], [5.402, 4.689, 18.534], [3.869, 4.556, 19.973], [10.446, 4.487, 18.303], [9.068, 2.815, 23.361], [5.288, 9.812, 21.968], [7.814, 9.81, 21.777], [7.777, 4.567, 23.731], [2.527, 8.064, 23.727], [2.808, 2.865, 19.627], [2.564, 6.312, 21.772], [9.009, 6.283, 16.003], [1.75, 10.435, 17.841], [5.288, 6.313, 21.968], [1.152, 1.069, 22.26], [6.806, 3.018, 17.978], [3.876, 1.185, 19.766], [6.56, 4.385, 20.162], [2.715, 9.976, 19.626], [10.681, 1.124, 18.34], [10.219, 8.063, 23.78], [9.237, 0.829, 19.705], [1.154, 8.064, 22.256], [6.406, 8.062, 22.261], [3.818, 6.312, 23.356], [3.818, 2.814, 23.359], [4.968, 8.062, 23.784], [8.272, 6.466, 19.675], [3.819, 9.812, 23.358], [7.811, 2.813, 21.778], [7.774, 1.064, 23.731], [3.058, 9.6, 16.438], [7.91, 0.653, 11.661], [2.84, 6.305, 15.377], [5.406, 1.102, 18.166], [3.083, 7.918, 13.221], [4.656, 8.185, 16.046], [3.971, 0.956, 16.188], [5.88, 4.666, 14.09], [2.859, 2.922, 16.07], [6.673, 1.121, 20.069], [7.025, 2.944, 14.531], [7.822, 7.917, 16.129], [9.374, 9.081, 12.476], [5.834, 7.936, 17.967], [5.458, 1.493, 14.59], [8.276, 2.58, 16.221], [6.142, 10.116, 11.524], [4.799, 6.687, 13.873], [2.097, 7.986, 17.274], [1.402, 2.098, 14.76], [8.077, 5.619, 13.993]]}, "notes_on_the_results": {"known_limit": "Where our DFT code holds a lanthanide's 4f shell in the core, it uses pslibrary's PAW files with an added f projector. That projector was set by agreement with VASP, so a repeat in VASP isn't wholly independent. "}, "run_times": ["melt and quench of 2 cells with the learned potential PET-MAD, 64 runs (164 atoms): 2,358 to 5,002 s each on 4 vCPUs (AMD EPYC, Intel Xeon).", "r²SCAN relaxation in our DFT code, 128 runs (164 atoms): 153 to 1,364 s each on 16 vCPUs (AMD EPYC, Intel Xeon).", "HSE06 single point in our DFT code, 4 runs (164 atoms): 832 to 1,126 s each on 16 vCPUs (AMD EPYC, Intel Xeon)."]}